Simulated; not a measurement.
{"formula": "CeSeF", "space_group": "P4/nmm", "property": "magnetic ordering temperature, exchange couplings and magnons", "method": {"name": "r²SCAN fit to collinear orders' energies, with a classical Monte Carlo", "program": "The DFT code and UppASD 6.0.2", "known_error": "Our tests had too few crystals with such spins to give its error."}, "notes": ["These values belong to the calculated collinear order, which may well not be the real one, and another order would have others.", "The Curie–Weiss temperature is much rougher than an ordering temperature, and can have the wrong sign where couplings compete.", "With the same couplings, quantum spins S would have mean-field and Curie–Weiss temperatures (S + 1)/S times as large as these classical ones.", "The remaining notes are on the crystal's structure and ground state.", "r²SCAN leaves the 4f electron of trivalent Ce at the Fermi level, which can make an insulator a metal. A partly filled 4f shell has several states in r²SCAN, and a calculation can end in one that is up to 0.1 eV per atom above the lowest.", "Beside the open 4f shell of trivalent Ce, Eu or Yb, the gap in r²SCAN usually opens at the 4f levels, and was 4 to 8 times too narrow in our tests on five oxides.", "r²SCAN can choose the wrong magnetic order, or give one to a crystal that really has none."], "caution": "Some of these results are doubtful; see the notes after them.", "values": {"neel_temperature_K": null}, "structure": {"origin_choice": 2, "cell": {"a": 4.097, "c": 7.17}, "sites": [["Ce", "2c", 0.25, 0.25, 0.2183], ["Se", "2c", 0.25, 0.25, 0.6498], ["F", "2a", 0.75, 0.25, 0]], "relaxed_in": "r²SCAN", "starting_structure": "a calculated one, made by putting other elements into a structure from the Materials Project or the Crystallography Open Database and relaxing it with the learned potential PET-OMat"}, "ground_state": {"method": "r²SCAN", "program": "dft", "energy_above_hull_meV_per_atom": 0, "magnetic_order": "antiferromagnetic", "kind_of_order_is_decided_in_this_method": false}, "notes_on_the_results": {"notes": ["The fit is too poor for any of the figures below to be given as a value. Such a misfit comes from couplings of more than two spins, from orbitals that are filled differently in different orders, or from longer couplings than could be fitted.", "The couplings are from the energies of collinear orders, with the relaxed crystal held. 21 runs were made, in cells of up to 24 atoms, of which 1 is left out, for moments that changed their sizes or directions. The k-meshes have 48 to 75 points. The order's distortion, which is averaged out of the structure, is left out of these runs too. It lowers the calculated order, so the model can understate that order's stability and its ordering temperature.", "They are fitted to E = −Σ J e·e over pairs of unit vectors, so a positive J favours parallel spins. There are 7 couplings, out to 7.6 Å, which take in those of longer bonds. Of the couplings, 4 are too small to tell from none, and taken as none. The model lacks a coupling between spins two steps apart along a row of neighbours, at 8.2 Å. The fit misses the energies by 24 meV per spin, where those energies span 300 meV per spin. The spins are Ce 1.0 μB, by the orders' net moments. Spin–orbit coupling is left out, and the functional describes the f moments of Ce badly, so what follows may be far from the truth.", "The chief couplings in meV, each with the first atom's number of such neighbours and how their spins lie: Ce–Ce −63.3 (4 at 4.10 Å, parallel), +31.0 (4 at 5.79 Å, parallel), +4.9 (8 at 7.63 Å, opposed).", "All of one atom's couplings add up to: Ce −168 meV. In such a sum each counts as positive where it favours this order. In the model, parallel spins lie 39 meV per spin below this order, with the structure held.", "Cooled in UppASD, the model ends in a spiral or canted state, 270 meV per spin below this order. In that state the Ce–Ce pairs at 4.10 Å that are parallel in this order have a mean cosine of −1.00, and the Ce–Ce pairs at 7.63 Å that are opposed in this order have a mean cosine of 0.00.", "In a classical Monte Carlo (UppASD) the cooled state orders at 744 K, against 1460 K in mean field. That state isn't the collinear order that was calculated. In one direction its order has next to no stiffness, since its layers or chains are hardly coupled or since couplings cancel, and a lone layer or chain of such spins never quite orders. So the Monte Carlo's figure is only an estimate: the temperature at which the order spreads across the finite sample that was simulated, or across one of its layers. Whether and where the real crystal orders would depend on its anisotropy and on quantum fluctuations, which are left out. The Curie–Weiss temperature is −349 K for these classical spins.", "The remaining notes are on the crystal's structure and ground state.", "The magnetic order is undecided, since the lowest states are too close to rank with confidence.", "The gap depends on the order: in r²SCAN and on the same k-points, another state, with a net moment of 1.0 μB per formula unit, has a gap that is 0.13 eV narrower.", "A distortion to a lower symmetry strains the crystal by up to 0.3%, which is averaged out in the structure that is given."]}, "run_times": {"this_property": ["r²SCAN single point, 14 runs (spin-polarised): from 46 s to 8.9 min (both of those: 12 atoms, 72 k-points) on 4 vCPUs (Intel Xeon), summing to 50 min.", "r²SCAN single point, 7 runs (24 atoms, spin-polarised): from 87 s to 6.9 min (both of those: 48 k-points) on 16 vCPUs (Intel Xeon), summing to 19 min.", "UppASD, classical Heisenberg Monte Carlo temperature scan with the model's ground state (4 spins and 32 couplings per cell, supercells of some thousands of spins): 2.4 min on 16 vCPUs (AMD EPYC).", "Together these used 9.2 vCPU-hours."]}}